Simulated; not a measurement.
{"formula": "Rb2SnI3Br", "space_group": "Immm", "property": "refractive index and optical absorption", "method": {"name": "r²SCAN+rVV10 by independent particles, moved to HSE06's gap, without excitons, local fields, phonons or spin–orbit coupling", "program": "dft", "known_error": "In our tests on 54 crystals with direct gaps over 1.2 eV, it missed the refractive index measured below the gap by 3% on average, while Abbe numbers were about a quarter too high, and absorption near the edge was often only half the measured."}, "notes": ["If p, d or f levels of I form a band edge, spin–orbit coupling mixes them, which can shrink the spread between polarisations.", "The onsets share the error of HSE06's gap. In our tests on 31 oxides and halides of Zn, Cd, Ga, In, Ge, Sn or Sb, HSE06's gap was nearly always narrower than the measured one, by 0.55 eV on average.", "If this is a halide perovskite, its gap with the coupling is far too narrow: in our tests by 0.5 eV with germanium, and in static cubic cells by 1.1 to 2.1 with tin and 1.5 with lead.", "Coordinates of k are in the reciprocal axes of the conventional cell.", "The remaining notes are on the crystal's structure and ground state.", "With spin–orbit coupling a gap in r²SCAN+rVV10 is usually too narrow, so it needn't be nearer the real one than the gap without."], "caution": "Some of these results are doubtful; see the notes after them.", "structure": {"cell": {"a": 5.724, "b": 6.067, "c": 18.472}, "sites": [["Rb", "4i", 0, 0, 0.3643], ["Sn", "2a", 0, 0, 0], ["I", "2d", 0.5, 0, 0.5], ["I", "4i", 0, 0, 0.1702], ["Br", "2b", 0, 0.5, 0.5]], "relaxed_in": "r²SCAN+rVV10", "starting_structure": "a calculated one from the Alexandria database"}, "values": {"refractive_index_at_long_wavelengths": 2.3, "electronic_permittivity": 5.31, "refractive_index_at_589_nm": 2.28, "refractive_index_at_589_nm_by_polarisation": {"along a": 2.22, "along b": 2.49, "along c": 2.2}, "birefringence_at_long_wavelengths": 0.545, "birefringence_at_589_nm": 0.286, "abbe_number": null, "onset_of_direct_absorption_at_1_per_μm_eV": 1.21, "onset_above_band_gap_eV": 0.0, "onset_of_direct_absorption_at_10_per_μm_eV": 1.88, "direct_absorption_at_589_nm_per_μm": 11, "efficiency_of_an_ideal_solar_cell_0.5_μm_thick_by_direct_absorption_percent": 33.2}, "ground_state": {"method": "r²SCAN+rVV10", "program": "dft", "energy_above_hull_meV_per_atom": 54, "magnetic_order": "none"}, "notes_on_the_results": {"notes": ["Every transition is moved up by 0.26 eV, which makes the least direct gap 1.21 eV, as in HSE06. That is also its band gap.", "The transition across r²SCAN+rVV10's least direct gap, at the zone-boundary point k = (0.5, 0.5, 0), is allowed: its Kane energy 2|p|²/m is 5.03 eV, as a mean over polarisations (0.28 along a, 15 along b and 0.00 along c).", "Some polarisation reaches 1 per μm at 1.21 eV, and at 2.58 eV all of them do, a spread of 1.36 eV. By axis, it is first reached at 1.41 eV along a, 1.21 eV along b and 2.58 eV along c.", "Up to 8 eV, the mean ε₂, smoothed by 0.1 eV, has peaks of 3.5 at 2.6 eV, 4.7 at 4.7 eV and 4.3 at 7.0 eV.", "Light of 589 nm lies above the direct gap, so the index there is the real part of a complex one, which we haven't tested and which can change fast with the wavelength. The mean index rises by 0.0503 from 656 to 486 nm, for an Abbe number of 25.4, which doesn't count, since the crystal absorbs at or near those wavelengths.", "Sunlight (AM1.5G) offers 39.3 mA/cm² above the band gap of 1.21 eV, of which a film 500 nm thick on a mirror, with no reflection at its front, absorbs 39.3. With only the radiative loss of a perfect absorber with that gap, a film's efficiency would be 33.2%.", "Spin–orbit coupling, which is left out, narrows the least direct gap by 0.16 eV, and may move the onsets by as much.", "The remaining notes are on the crystal's structure and ground state.", "At its size, the gap in r²SCAN+rVV10 is typically 20 to 40% too narrow, by our tests, and can be under half the real one."]}, "run_times": {"this_property": ["HSE06 single point with band energies (7 atoms, 64 k-points, bands at 2 k-points): 38 s on 16 vCPUs (Intel Xeon).", "r²SCAN+rVV10 single point with independent-particle optics (7 atoms, 64 k-points, 98 bands, k·p interpolation between the k-points): 1.8 min on 4 vCPUs (Intel Xeon).", "r²SCAN+rVV10 single point with independent-particle optics (7 atoms, 64 k-points, 1 k-point for the optics, 14 empty bands): 47 s on 4 vCPUs (Intel Xeon).", "Together these used 20 vCPU-minutes."]}}